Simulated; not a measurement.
{"formula": "Rb2CaF4", "space_group": "I4/mmm", "property": "electric field gradients and quadrupole couplings", "method": {"name": "r²SCAN", "program": "dft", "known_error": "In our tests on 74 crystals, 83 quadrupole couplings of various elements lay typically 10% from the measured ones, and within 25% four times in five, though small ones can be far off."}, "notes": ["The gradients are for atoms at rest. Vzz is the tensor's principal value of largest size. A coupling is the size of eQVzz/h, for the isotope's tabulated quadrupole moment Q (Stone, IAEA, INDC(NDS)-0833, 2021). A site's number counts its element's sites in the structure's order.", "The remaining notes are on the crystal's structure and ground state.", "The gap of a halide in r²SCAN is typically 25 to 35% too narrow, by our tests."], "values": {"sites": {"Rb": {"Vzz_1e21_V_per_m2": -3.12, "asymmetry": 0.0, "Vzz_axis": "along c (towards a neighbouring F)", "isotope": "87Rb", "quadrupole_coupling_size_MHz": 10.1, "highest_NQR_line_MHz": 5.03}, "Ca": {"Vzz_1e21_V_per_m2": -0.037, "asymmetry": 0.0, "isotope": "43Ca", "quadrupole_coupling_size_MHz": 0.037, "highest_NQR_line_MHz": 0.008}, "F1": {"Vzz_1e21_V_per_m2": -0.32, "asymmetry": 0.07}, "F2": {"Vzz_1e21_V_per_m2": -0.51, "asymmetry": 0.0}}}, "structure": {"cell": {"a": 4.418, "c": 14.05}, "sites": [["Rb", "4e", 0, 0, 0.3528], ["Ca", "2a", 0, 0, 0], ["F", "4c", 0, 0.5, 0], ["F", "4e", 0, 0, 0.1595]], "relaxed_in": "r²SCAN", "starting_structure": "a calculated one, made by putting other elements into a structure from the Materials Project or the Crystallography Open Database and relaxing it with the learned potential PET-OMat"}, "ground_state": {"method": "r²SCAN", "program": "dft", "energy_above_hull_meV_per_atom": 6, "magnetic_order": "none"}, "run_times": {"this_property": ["r²SCAN single point with electric field gradients (7 atoms, 288 k-points): 6 s on 4 vCPUs (Intel Xeon)."]}}